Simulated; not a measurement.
{"formula": "NiCO3", "space_group": "R-3c", "property": "infrared spectrum", "method": {"name": "r²SCAN+U (U = 2.4 eV on Ni), from the harmonic vibrations at Γ and the Born charges, with those charges from Berry phases, and with the electronic permittivity in HSE06", "program": "dft", "known_error": "In our tests of r²SCAN on 200 measured infrared and Raman lines of 41 crystals, half of the frequencies were within 1.6% and nine in ten within 7%, soft ones worst, but no intensity was compared with a measurement; none of those tests was on a magnet."}, "notes": ["In our tests HSE06's electronic permittivity was 5% below the measured one in MnO, and 7 to 25% below PBEsol+U's in four oxides.", "By symmetry, the optical modes are A1g + 4Eg, seen in Raman spectra alone; 3A2u + 5Eu, seen in infrared spectra alone; and 2A1u + 3A2g, seen in neither.", "The lines are at their harmonic, transverse frequencies. Stability away from Γ wasn't calculated. Intensities are areas, averaged over directions and for a mole of the formula as it's written. A relative one has the largest as 100, and is null where symmetry forbids the line. Brackets give the direction of the field that is absorbed. Only the main shares of the kinetic energy are given. A line with no motion named may still stretch bonds.", "The remaining notes are on the crystal's structure and ground state.", "In our tests on oxides of divalent Mn or Ni, the gap in r²SCAN with a U was mostly too narrow, by up to 1.8 eV.", "r²SCAN+U can choose the wrong magnetic order, or give one to a crystal that really has none."], "caution": "The crystal's structure or ground state is in some doubt; see the notes after the results.", "structure": {"cell": {"a": 4.607, "c": 14.694}, "sites": [["Ni", "6b", 0, 0, 0], ["C", "6a", 0, 0, 0.25], ["O", "18e", 0.2787, 0, 0.25]], "relaxed_in": "r²SCAN+U (U = 2.4 eV on Ni)", "starting_structure": "a measured one from the Crystallography Open Database"}, "values": {"infrared_active_lines": 8, "strongest_line_cm-1": 1415, "its_intensity_km_per_mol": 3134, "total_intensity_km_per_mol": 3841, "highest_polar_longitudinal_frequency_cm-1": 1581, "lines": [{"frequency_cm-1": 218, "symmetry": "A2u (∥ c)", "relative_intensity": 3, "raman_active": false, "kinetic_energy": "O 55%, Ni 38%"}, {"frequency_cm-1": 229, "symmetry": "Eu (⊥ c)", "relative_intensity": 0, "raman_active": false, "kinetic_energy": "Ni 94%"}, {"frequency_cm-1": 237, "symmetry": "Eg", "relative_intensity": null, "raman_active": true, "kinetic_energy": "O 83%, C 17%", "motion": "shifts CO₃ groups"}, {"frequency_cm-1": 241, "symmetry": "Eu (⊥ c)", "relative_intensity": 2, "raman_active": false, "kinetic_energy": "O 79%, Ni 20%", "motion": "turns CO₃ groups"}, {"frequency_cm-1": 253, "symmetry": "A1u", "relative_intensity": null, "raman_active": false, "kinetic_energy": "Ni 100%"}, {"frequency_cm-1": 327, "symmetry": "A2g", "relative_intensity": null, "raman_active": false, "kinetic_energy": "O 90%", "motion": "shifts CO₃ groups"}, {"frequency_cm-1": 345, "symmetry": "Eg", "relative_intensity": null, "raman_active": true, "kinetic_energy": "O 98%", "motion": "turns CO₃ groups"}, {"frequency_cm-1": 347, "symmetry": "Eu (⊥ c)", "relative_intensity": 11, "raman_active": false, "kinetic_energy": "O 56%, Ni 36%", "motion": "stretches Ni–O"}, {"frequency_cm-1": 388, "symmetry": "A2u (∥ c)", "relative_intensity": 2, "raman_active": false, "kinetic_energy": "O 81%", "motion": "turns CO₃ groups"}, {"frequency_cm-1": 422, "symmetry": "A2g", "relative_intensity": null, "raman_active": false, "kinetic_energy": "O 84%, C 16%", "motion": "turns CO₃ groups"}, {"frequency_cm-1": 739, "symmetry": "Eg", "relative_intensity": null, "raman_active": true, "kinetic_energy": "O 93%", "motion": "bends CO₃ groups"}, {"frequency_cm-1": 751, "symmetry": "Eu (⊥ c)", "relative_intensity": 1, "raman_active": false, "kinetic_energy": "O 92%", "motion": "bends CO₃ groups"}, {"frequency_cm-1": 851, "symmetry": "A2u (∥ c)", "relative_intensity": 3, "raman_active": false, "kinetic_energy": "C 77%, O 23%", "motion": "bends CO₃ groups"}, {"frequency_cm-1": 857, "symmetry": "A2g", "relative_intensity": null, "raman_active": false, "kinetic_energy": "C 74%, O 26%", "motion": "bends CO₃ groups"}, {"frequency_cm-1": 1100, "symmetry": "A1g", "relative_intensity": null, "raman_active": true, "kinetic_energy": "O 100%", "motion": "stretches C–O symmetrically"}, {"frequency_cm-1": 1103, "symmetry": "A1u", "relative_intensity": null, "raman_active": false, "kinetic_energy": "O 100%", "motion": "stretches C–O symmetrically"}, {"frequency_cm-1": 1415, "symmetry": "Eu (⊥ c)", "relative_intensity": 100, "raman_active": false, "kinetic_energy": "C 73%, O 27%", "motion": "stretches C–O antisymmetrically"}, {"frequency_cm-1": 1442, "symmetry": "Eg", "relative_intensity": null, "raman_active": true, "kinetic_energy": "C 75%, O 25%", "motion": "stretches C–O antisymmetrically"}]}, "ground_state": {"method": "r²SCAN+U", "program": "dft", "energy_above_hull_meV_per_atom": 0, "magnetic_order": "antiferromagnetic"}, "notes_on_the_results": {"notes": ["The Born charges, as means over directions and each element's atoms, are 2.26 for Ni, 2.42 for C and −1.56 for O.", "The remaining notes are on the crystal's structure and ground state.", "In rougher runs, whose k-points may differ, another magnetic order has nearly the lowest one's energy, and a gap in r²SCAN+U that is about 0.4 eV narrower."]}, "run_times": {"this_property": ["r²SCAN+U finite-difference Γ-point phonons with their ground state (10 atoms, 100 k-points, spin-polarised): 2.9 min on 16 vCPUs (AMD EPYC).", "r²SCAN+U single point with Berry-phase polarisation, 6 runs (10 atoms, 5×5×5 k-mesh, spin-polarised): 39 s to 2.0 min each on 4 vCPUs (AMD EPYC), summing to 8.4 min.", "HSE06 single point (10 atoms, 25 k-points, spin-polarised): 8 s on 16 vCPUs (AMD EPYC).", "HSE06 DFPT permittivity and Born charges with their ground state (10 atoms, 25 k-points, 72-point k-mesh for the field's response in a reduced basis, 3×3×3 k-mesh for the exact exchange in that response, spin-polarised): 11 min on 32 vCPUs (AMD EPYC).", "Together these used 7.0 vCPU-hours."]}}